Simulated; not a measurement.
{"formula": "Ag3NbTe2Se2", "space_group": "Cmm2", "property": "Raman spectrum", "method": {"name": "harmonic modes at Γ, from force constants by displacements in r²SCAN+rVV10, and Born charges and Raman tensors by perturbation theory in r²SCAN, with Placzek's formula for a powder's areas at 532 nm and 300 K, off resonance", "program": "The DFT code, with our own scripts for the modes, their symmetries and their areas", "known_error": "In our tests on 40 insulators, half of 110 measured Raman lines were met within 1.4%, and nine in ten within 7%; the line of largest area was the one that is measured strongest in 8 of 10 crystals (whose spectra we took from memory), and no efficiency was set against a measured one."}, "notes": ["Strongest means of largest area. Widths aren't calculated, and a narrow line may stand taller.", "Only a few kinds of bond are examined in naming a mode's motion, so it may also stretch others.", "Polar modes are given at their transverse frequencies, with only the Raman area that is scattered within about 15 cm⁻¹ of those. Their longitudinal and oblique waves scatter at other frequencies, and are left out of the lines, the total and the shares.", "Stability away from Γ wasn't calculated.", "The values leave out spin–orbit coupling.", "The remaining notes are on the crystal's structure and ground state.", "r²SCAN+rVV10 puts Cu's and Ag's filled d levels too high, so such a compound's gap is typically 0.6 to 1.1 eV too narrow, and can close."], "caution": "Some of these results are doubtful; see the notes after them.", "structure": {"cell": {"a": 8.57, "b": 9.068, "c": 6.213}, "sites": [["Ag", "2a", 0, 0, 0], ["Ag", "4c", 0.25, 0.25, 0.4936], ["Nb", "2a", 0, 0, 0.499], ["Te", "4d", 0.2607, 0, 0.2481], ["Se", "4e", 0, 0.2218, 0.7291]], "relaxed_in": "r²SCAN+rVV10", "starting_structure": "a calculated one, made by putting other elements into a structure from the Materials Project or the Crystallography Open Database and relaxing it with the learned potential PET-OMat"}, "values": {"lines_allowed_by_symmetry": 21, "strongest_line_cm-1": 186, "strongest_line_percent_of_area": 29, "strongest_line_efficiency_1e-9_per_cm_per_sr": 2100, "total_efficiency_1e-9_per_cm_per_sr": 7200, "lines": [{"frequency_cm-1": 35, "symmetry": "B1", "area_percent_of_strongest": null, "kinetic_energy_and_motion": "Ag 58%, Te 35%"}, {"frequency_cm-1": 36, "symmetry": "A2", "area_percent_of_strongest": null, "kinetic_energy_and_motion": "Ag 64%, Te 23%"}, {"frequency_cm-1": 37, "symmetry": "B2", "area_percent_of_strongest": null, "kinetic_energy_and_motion": "Ag 71%, Se 19%"}, {"frequency_cm-1": 89, "symmetry": "B1", "area_percent_of_strongest": 1, "kinetic_energy_and_motion": "Ag 57%, Te 35%"}, {"frequency_cm-1": 95, "symmetry": "A1", "area_percent_of_strongest": 24, "kinetic_energy_and_motion": "Ag 57%, Te 31%"}, {"frequency_cm-1": 100, "symmetry": "B2", "area_percent_of_strongest": "<1", "kinetic_energy_and_motion": "Ag 65%, Se 26%"}, {"frequency_cm-1": 109, "symmetry": "B2", "area_percent_of_strongest": 19, "kinetic_energy_and_motion": "Ag 52%, Nb 25%, Se 23%"}, {"frequency_cm-1": 114, "symmetry": "A1", "area_percent_of_strongest": 25, "kinetic_energy_and_motion": "Ag 59%, Nb 20%"}, {"frequency_cm-1": 118, "symmetry": "B1", "area_percent_of_strongest": 14, "kinetic_energy_and_motion": "Ag 62%, Te 20%, Nb 18%"}, {"frequency_cm-1": 141, "symmetry": "A2", "area_percent_of_strongest": 35, "kinetic_energy_and_motion": "Te 77%, Ag 19%"}, {"frequency_cm-1": 143, "symmetry": "A1", "area_percent_of_strongest": 46, "kinetic_energy_and_motion": "Te 70%, Ag 18%"}, {"frequency_cm-1": 151, "symmetry": "B2", "area_percent_of_strongest": "<1", "kinetic_energy_and_motion": "Te 52%, Ag 43%"}, {"frequency_cm-1": 152, "symmetry": "B1", "area_percent_of_strongest": "<1", "kinetic_energy_and_motion": "Te 51%, Ag 48%"}, {"frequency_cm-1": 167, "symmetry": "A2", "area_percent_of_strongest": 20, "kinetic_energy_and_motion": "Se 83%, Ag 17%; stretches Ag–Se"}, {"frequency_cm-1": 168, "symmetry": "B2", "area_percent_of_strongest": "<1", "kinetic_energy_and_motion": "Se 70%, Ag 28%; stretches Ag–Se"}, {"frequency_cm-1": 174, "symmetry": "B1", "area_percent_of_strongest": "<1", "kinetic_energy_and_motion": "Se 62%, Ag 33%; stretches Ag–Se"}, {"frequency_cm-1": 175, "symmetry": "A1", "area_percent_of_strongest": 41, "kinetic_energy_and_motion": "Se 62%, Ag 23%; stretches Ag–Se"}, {"frequency_cm-1": 186, "symmetry": "A1", "area_percent_of_strongest": 100, "kinetic_energy_and_motion": "Se 50%, Te 37%"}, {"frequency_cm-1": 235, "symmetry": "B1", "area_percent_of_strongest": 3, "kinetic_energy_and_motion": "Nb 69%, Te 23%"}, {"frequency_cm-1": 270, "symmetry": "A1", "area_percent_of_strongest": 10, "kinetic_energy_and_motion": "Nb 54%, Se 41%; stretches Nb–Se"}, {"frequency_cm-1": 284, "symmetry": "B2", "area_percent_of_strongest": 2, "kinetic_energy_and_motion": "Nb 58%, Se 39%; stretches Nb–Se"}], "optical_modes_by_where_symmetry_allows_them": {"Raman": "3A2", "Raman and infrared": "6A1 + 6B1 + 6B2"}, "mean_electronic_permittivity": 6.4}, "ground_state": {"method": "r²SCAN+rVV10", "program": "dft", "energy_above_hull_meV_per_atom": 75, "magnetic_order": "none"}, "notes_on_the_results": {"notes": ["Its lines under 50 cm⁻¹ aren't counted among the strongest, in the shares or in the efficiencies. They lie close to the laser's own line, and their areas go nearly as the inverse square of an unsure frequency. As calculated, and in percent of the strongest line above 50 cm⁻¹, those areas are under 1 at 35, 6 at 36 and under 1 at 37 cm⁻¹.", "In the vibration at 186 cm⁻¹, with the largest move of an atom taken as 0.1 Å, the first-order changes of length include +0.05 Å for Nb–Se (2.47 Å long), −0.01 to +0.07 Å for Ag–Se (2.61 to 2.62 Å long), +0.02 to +0.03 Å for Ag–Te (2.71 to 2.73 Å long) and +0.10 Å for Nb–Te (2.72 Å long).", "For the three strongest lines above 50 cm⁻¹, the sites with at least 15% of the kinetic energy are: Se (50%) and Te (37%) in the A1 line at 186 cm⁻¹; Te (70%) and Ag1 (16%) in the A1 line at 143 cm⁻¹; Se (62%) and Ag1 (20%) in the A1 line at 175 cm⁻¹. An element's sites are numbered in the structure's order.", "With a least direct gap of only 1.68 eV in r²SCAN+rVV10, the Raman strengths are rough, and in our test a gap of 1.2 eV gave ZnO the wrong strongest line. They grow fast as a gap narrows, so any error in the gap shows in them, and a laser of 2.33 eV that is near the real gap, or above it, gives other strengths, by resonance."]}, "run_times": {"this_property": ["r²SCAN+rVV10 finite-difference Γ-point phonons with their ground state (8 atoms, 72 k-points): 57 s on 16 vCPUs (AMD EPYC).", "r²SCAN DFPT permittivity and Born charges with their ground state (8 atoms, 72 k-points, further k-points of its own for the field's response): 80 s on 4 vCPUs (Intel Xeon Platinum 8488C).", "r²SCAN DFPT Raman tensors and χ⁽²⁾ with their ground state (8 atoms, 4×4×4 k-mesh, 6×6×6 k-mesh for the density and further k-points of its own for the field's response): 2.0 min on 16 vCPUs (AMD EPYC).", "Together these used 53 vCPU-minutes."]}}